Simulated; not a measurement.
{"formula": "FeGaGe", "space_group": "Fddd", "property": "electric field gradients and quadrupole couplings", "method": {"name": "r²SCAN", "program": "dft", "known_error": "In our tests on 74 crystals, none a known magnet or with a U, 83 quadrupole couplings lay typically 10% from the measured ones, but small ones can be far off, and in four salts with nearly degenerate d orbitals Fe's Mössbauer splittings were mostly 1.6 to 3 times too large."}, "notes": ["The gradients are for atoms at rest. Vzz is the tensor's principal value of largest size. A coupling is the size of eQVzz/h, for the isotope's tabulated quadrupole moment Q (Stone, IAEA, INDC(NDS)-0833, 2021).", "The gradients are those of the magnetic state, whose order, uneven filling of the orbitals or slight distortion can give a site a gradient or an asymmetry that the structure's symmetry forbids. Where it makes a site's atoms differ, the largest is given. An NQR line leaves out the hyperfine field of that order, which would split it.", "The remaining notes are on the crystal's structure and ground state.", "r²SCAN puts the magnetic metals Cr, Fe and Co too low in energy beside many of their compounds, so one that has been made can seem unstable, most of all where that element is among its competing phases.", "r²SCAN can give a metal moments that are too large, or that the real one lacks, and can choose the wrong order."], "caution": "Some of these results are doubtful; see the notes after them.", "structure": {"origin_choice": 2, "cell": {"a": 5.052, "b": 8.643, "c": 16.025}, "sites": [["Fe", "16g", 0.125, 0.125, 0.2527], ["Ga", "16g", 0.125, 0.125, 0.5361], ["Ge", "16f", 0.125, 0.2899, 0.125]], "relaxed_in": "r²SCAN", "starting_structure": "a calculated one from the Materials Project"}, "values": {"sites": {"Fe": {"Vzz_1e21_V_per_m2": -1.58, "asymmetry": 0.16}, "Ga": {"Vzz_1e21_V_per_m2": -8.65, "asymmetry": 0.93, "Vzz_axis": "at 30° to its shortest bond (to Fe)", "isotope": "69Ga", "quadrupole_coupling_size_MHz": 35.8, "highest_NQR_line_MHz": 20.3}, "Ge": {"Vzz_1e21_V_per_m2": -14.7, "asymmetry": 0.4, "isotope": "73Ge", "quadrupole_coupling_size_MHz": 69.4, "highest_NQR_line_MHz": 11.4}}}, "ground_state": {"method": "r²SCAN", "program": "dft", "energy_above_hull_meV_per_atom": 107, "magnetic_order": "ferromagnetic"}, "notes_on_the_results": {"notes": ["By Löwdin's projections, Ga's p orbital along the axis of Vzz holds 0.83 electrons, and the two across it 0.64 each on average. These counts move charge from anions to cations, so they compare only between sites with like neighbours, and to about 0.03 electron. In our tests an imbalance of under 0.2 electron followed the gradient poorly.", "At Fe and Ge, a coarser mesh of k-points may change the gradient by up to a quarter, or by 0.04 × 10²¹ V/m² where it is small.", "Where the asymmetry is near 1, Vzz's sign and axis say little."]}, "run_times": {"this_property": ["r²SCAN single point with electric field gradients, 2 runs (12 atoms, spin-polarised): 42 s (480 k-points) and 73 s (1,080 k-points) on 16 vCPUs (AMD EPYC).", "r²SCAN single point (12 atoms, 480 k-points, spin-polarised): 61 s on 16 vCPUs (AMD EPYC).", "Together these used 47 vCPU-minutes."]}}